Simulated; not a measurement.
{"formula": "La3MoO6", "space_group": "R-3", "property": "surface energy and band edges", "of": {"face": "(2 1 -3 4)", "termination": "LaO, with LaO at 0.11 Å and O at 0.21 Å beneath it as cut"}, "method": {"name": "r²SCAN+U (U = 2.7 eV on Mo) on a slab, with HSE06 for the band edges that are marked so", "program": "dft", "known_error": "Magnets with a gap are untested, and on ten faces of other crystals ionisation energies were on average 0.8 eV too low in r²SCAN and 0.4 eV off in HSE06, and up to 1.7 and 1.1 too low. No slab in those tests had a U."}, "notes": ["The slab was started in the crystal's magnetic order, and no other was tried at the face.", "The band edges are the crystal's own, and leave out the face's states in the gap.", "The moments are sizes, for each element's outermost atoms, however deep those lie. Each is within a sphere whose radius is about 0.4 of its atom's shortest bond, so a change in that bond at the face changes the value by that alone.", "The cut breaks 10.4 La–O (2.37 to 2.47 Å) and 2.6 Mo–O (2.15 to 2.20 Å) bonds per nm², for the two new faces together.", "With a U, the d or f electrons at a face may have several states, and no other was sought.", "The slab is bare and stoichiometric. A learned potential (PET-OMat) chose its cut and starting positions, from which r²SCAN+U relaxed it, with its middle held. A reconstruction may have been missed.", "The remaining notes are on the crystal's structure and ground state.", "The gap in r²SCAN+U may be too narrow, but a U on Mo or W can also open a gap in a crystal that is really a metal.", "r²SCAN+U can choose the wrong magnetic order, or give one to a crystal that really has none."], "caution": "Some of these results are doubtful; see the notes after them.", "structure": {"cell": {"a": 10.1, "c": 11.221}, "sites": [["La", "18f", 0.0417, 0.2668, 0.2], ["Mo", "3a", 0, 0, 0], ["Mo", "3b", 0, 0, 0.5], ["O", "18f", 0.0279, 0.1851, 0.888], ["O", "18f", 0.0325, 0.2049, 0.405]], "relaxed_in": "r²SCAN+U (U = 2.7 eV on Mo)", "starting_structure": "a calculated one from the Alexandria database", "slab": {"atoms": 200, "thickness_A": 21.4, "surface_cell": {"a": 6.93, "b": 22.32, "gamma": 87.8}}}, "values": {"surface_energy_J_per_m2": 1.01, "ionisation_energy_eV": 3.27, "electron_affinity_eV": 0.32, "ionisation_energy_hse06_eV": 3.04, "electron_affinity_hse06_eV": 0.18, "gap_at_face_eV": 1.39, "filled_surface_states_above_valence_top_eV": 0.52, "empty_surface_states_below_conduction_bottom_eV": 1.03, "tensile_surface_stress_averaged_over_directions_N_per_m": 0.1, "outer_atoms_move_out_from_slab_middle_A": {"La": -0.39, "O": -0.14}, "moment_within_spheres_of_topmost_atoms_μB": {"Mo": 1.61}, "their_moment_within_spheres_in_the_crystal_μB": {"Mo": 1.8}}, "ground_state": {"method": "r²SCAN+U", "program": "dft", "energy_above_hull_meV_per_atom": 45, "magnetic_order": "antiferromagnetic", "kind_of_order_is_decided_in_this_method": false}, "notes_on_the_results": {"notes": ["The lowest of the face's empty states lies only 1.35 eV under the vacuum level, and so may reach well outside the face.", "The remaining notes are on the crystal's structure and ground state.", "The magnetic order is undecided, since the lowest states are too close to rank with confidence."]}, "run_times": {"this_property": ["The learned potential PET-OMat, first guess at the structure, which DFT may not use (40 atoms): 13 s on 4 vCPUs (AMD EPYC).", "The learned potential PET-OMat, screening and relaxations of candidate slabs, 4 runs: from 78 s (at most 96 atoms, 1 face) to 11 min (at most 200 atoms, 9 faces) on 16 vCPUs (AMD EPYC), summing to 19 min.", "r²SCAN+U relaxation in a fixed cell, 4 runs (spin-polarised, cell with vacuum): from 2.7 min (80 atoms, 4 k-points, 8 steps) to 9.1 min (80 atoms, 6 k-points, 6 steps) on 16 vCPUs (AMD EPYC), summing to 27 min.", "r²SCAN+U relaxation in a fixed cell, 2 runs (spin-polarised, cell with vacuum): 7.5 min (200 atoms, 3 k-points, 6 steps) and 12 min (120 atoms, 12 k-points, 8 steps) on 32 vCPUs (AMD EPYC).", "r²SCAN+U single point, 15 runs (spin-polarised): from 25 s (40 atoms, 24 k-points) to 12 min (120 atoms, 15 k-points, cell with vacuum) on 16 vCPUs, summing to 66 min.", "r²SCAN+U single point (40 atoms, 18 k-points, spin-polarised): 25 s on 4 vCPUs (Intel Xeon 6975P-C).", "r²SCAN+U single point, 2 runs (120 atoms, 36 k-points, spin-polarised, cell with vacuum): 11 to 17 min each on 32 vCPUs.", "r²SCAN+U single point (40 atoms, 60 k-points, spin-polarised): 4 s on one H100 GPU.", "r²SCAN+U single point with band energies, 4 runs (spin-polarised): from 16 s (40 atoms, 12 k-points, bands at 1 k-point) to 21 min (120 atoms, 15 k-points, bands at 17 k-points, cell with vacuum) on 16 vCPUs (AMD EPYC), summing to 50 min.", "HSE06 single point with band energies (40 atoms, 12 k-points, bands at 4 k-points, spin-polarised): 77 s on 32 vCPUs (AMD EPYC).", "PBEsol+U single point (40 atoms, 6 k-points, spin-polarised): 12 s on 4 vCPUs (Intel Xeon 6975P-C).", "HSE06 single point, 3 runs (spin-polarised): from 11 min (40 atoms, 12 k-points) to 2.7 h (80 atoms, 6 k-points, cell with vacuum) on 32 vCPUs, summing to 5.0 h.", "HSE06 single point, with its SCF unconverged, 2 runs (80 atoms, 4 k-points, spin-polarised, cell with vacuum): 36 min to 1.9 h each on 32 vCPUs (AMD EPYC).", "Together these used 309 vCPU-hours and 4 s of an H100.", "These runs were for 5 cuts of its faces together."]}}